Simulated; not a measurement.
{"formula": "In2AsP", "space_group": "I-42d", "property": "lattice thermal conductivity", "of": {"temperature_K": 300}, "method": {"name": "the phonons' Boltzmann equation with three-phonon, four-phonon and isotope scattering, and wave-like tunnelling between branches, on forces from r²SCAN+rVV10", "program": "The DFT code, phono3py 4.13 and FourPhonon 1.3, with our own scripts for the force constants", "known_error": "In our test of r²SCAN near 300 K on 44 crystals that are bonded in three dimensions, it lay typically 13% above single crystals' measured values and 50% above polycrystals', and one in ten was off by a factor of 2."}, "notes": ["As and P are ordered here on sites with like surroundings, over which a real sample may mix them at random. The conductivity is the ordered model's. Scattering by disorder is left out, so the disordered alloy's may be several times lower, above all where it mixes unlike masses.", "The conductivity is a mean over directions, for the perfect lattice as it is at 0 K, whether or not that survives to this temperature.", "The force constants were fitted to the forces in 140 randomly displaced supercells, with Born charges found by perturbation theory with r²SCAN.", "The strongest bonds set the cubic forces' share, which says little of a loosely held atom.", "The carriers' medians are weighted by the heat that each mode carries, and that of the free path needn't be the product of the other two. These medians follow whichever modes still carry the heat, so more scattering can raise them.", "Branches are counted from the lowest at each wavevector.", "The phonons' mesh has 1,210 wavevectors, and a listed mode's share of the heat is that of all its equivalent wavevectors together. The modes nearest Γ also stand for the longer waves that the mesh misses, so their shares, and those of the lowest frequencies, depend on the mesh. The four-phonon rates are sampled at random, so the lifetime and share of a mode that is scattered mostly that way can be far off.", "Tunnelling between branches is in the conductivity, and is left out of the shares of the heat and of the medians. Tunnelling isn't calculated again for any figure in grains, with one isotope or without four-phonon scattering.", "The grains' walls are taken to scatter every phonon.", "Wavevectors q are in the reciprocal axes of the conventional cell."], "caution": "Some of these results are doubtful; see the notes after them.", "structure": {"cell": {"a": 5.984, "c": 11.958}, "sites": [["In", "8d", 0.2606, 0.25, 0.125], ["As", "4a", 0, 0, 0], ["P", "4b", 0, 0, 0.5]], "relaxed_in": "r²SCAN+rVV10", "starting_structure": "a calculated one from the Alexandria database"}, "values": {"conductivity_W_per_m_K": 35, "conductivity_by_axis_W_per_m_K": {"a": 35, "b": 35, "c": 34}, "isotopically_pure_conductivity_W_per_m_K": 35, "conductivity_in_100_nm_grains_W_per_m_K": 6.8, "lattice_thermal_diffusivity_mm2_per_s": 24, "isochoric_heat_capacity_MJ_per_m3_K": 1.44, "heat_carriers": {"median_free_path_nm": 830, "median_speed_km_per_s": 2.4, "median_lifetime_ps": 380, "percent_of_heat_capacity_that_carries_half_the_heat": 0.62}, "frequency_below_which_heat_is_carried_cm-1": {"50%": 35, "90%": 62}, "percent_of_heat_by_frequency_cm-1": {"0 to 20": 10, "20 to 30": 19, "30 to 40": 36, "40 to 50": 18, "50 to 60": 6, "60 to 70": 2, "70 to 80": 2, "80 to 90": 2, "90 to 100": 1, "over 100": 4}, "percent_of_heat_by_branch": {"1": 27, "2": 34, "3": 28, "4": 1, "5": 1, "6": 2, "7 to 24": 8}, "modes_that_carry_the_most_heat": [{"branch": 3, "at": "q = (1/11, 0, 1/5)", "equivalent_wavevectors": 8, "frequency_cm-1": 35, "speed_km_per_s": 4.4, "lifetime_ps": 690, "percent_of_heat": 7.9}, {"branch": 3, "at": "q = (1/11, 1/11, 0)", "equivalent_wavevectors": 4, "frequency_cm-1": 33, "speed_km_per_s": 4.5, "lifetime_ps": 1000, "percent_of_heat": 5.8}, {"branch": 3, "at": "q = (1/11, 0, 0)", "equivalent_wavevectors": 4, "frequency_cm-1": 21, "speed_km_per_s": 4.2, "lifetime_ps": 550, "percent_of_heat": 3.1}, {"branch": 2, "at": "q = (1/11, 0, 0)", "equivalent_wavevectors": 4, "frequency_cm-1": 14, "speed_km_per_s": 2.6, "lifetime_ps": 1200, "percent_of_heat": 2.7}, {"branch": 2, "at": "q = (2/11, 1/11, 2/5)", "equivalent_wavevectors": 16, "frequency_cm-1": 36, "speed_km_per_s": 2.4, "lifetime_ps": 510, "percent_of_heat": 2.5}, {"branch": 1, "at": "q = (1/11, 0, 0)", "equivalent_wavevectors": 4, "frequency_cm-1": 14, "speed_km_per_s": 2.7, "lifetime_ps": 1100, "percent_of_heat": 2.5}, {"branch": 3, "at": "q = (2/11, 0, 0)", "equivalent_wavevectors": 4, "frequency_cm-1": 42, "speed_km_per_s": 4.1, "lifetime_ps": 620, "percent_of_heat": 2.5}, {"branch": 2, "at": "q = (2/11, 1/11, 0)", "equivalent_wavevectors": 8, "frequency_cm-1": 31, "speed_km_per_s": 2.4, "lifetime_ps": 860, "percent_of_heat": 2.4}], "heat_capacity_weighted_anharmonic_linewidth_percent_of_frequency": 0.79, "cubic_forces_at_classical_thermal_displacements_percent_of_harmonic": 18, "four_phonon_percent_of_heat_carrying_phonons_scattering": 35, "tunnelling_percent_of_conductivity": 1}, "ground_state": {"method": "r²SCAN+rVV10", "program": "dft", "energy_above_hull_meV_per_atom": 2, "magnetic_order": "none"}, "notes_on_the_results": {"notes": ["The conductivity would be 74% higher without four-phonon scattering, and unchanged in the relaxation-time approximation. The rise without four-phonon scattering is more than those collisions' share suggests, partly since it rests on modes with little other scattering, which are sampled coarsely.", "Our own correction for the longest sound waves, which phono3py's mesh samples poorly, gives 13% of the conductivity.", "A separate calculation of its harmonic spectrum, by frozen waves, found no imaginary mode at its own wavevectors.", "The remaining notes are on the crystal's structure and ground state.", "At its size, the gap in r²SCAN+rVV10 is typically 20 to 40% too narrow, by our tests, and can be under half the real one."]}, "run_times": {"this_property": ["Drawing of randomly displaced supercells: 1 s on 4 vCPUs (Intel Xeon).", "r²SCAN+rVV10 single point, 116 runs: from 6 s (32 atoms, 2×2×2 k-mesh) to 19 s (40 atoms, 16 k-points) on 16 vCPUs (AMD EPYC), summing to 22 min.", "r²SCAN+rVV10 single point, 28 runs (24 atoms): from 17 s (9 k-points) to 35 s (12 k-points) on 4 vCPUs, summing to 12 min.", "r²SCAN DFPT permittivity and Born charges with their ground state (8 atoms, 200 k-points, further k-points of its own for the field's response): 31 s on 16 vCPUs (AMD EPYC).", "phono3py and FourPhonon, phonon Boltzmann transport with three-phonon scattering and randomly sampled four-phonon processes, after a fit of force constants to given forces (8 atoms, 1,210 three-phonon q-points): 2.6 min on 16 vCPUs (AMD EPYC).", "Together these used 7.6 vCPU-hours."]}}